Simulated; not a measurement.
{"formula": "NaMnBi", "space_group": "P4/nmm", "property": "band gap", "method": {"name": "HSE06, without phonons or spin–orbit coupling", "program": "dft", "known_error": "In our tests on 44 magnetic insulators of 3d metals, HSE06 missed the measured gap, mostly an edge of absorption, by 0.7 eV on average, and was usually too wide."}, "notes": ["Spin–orbit coupling, which is left out, may narrow or close this gap.", "In our tests on 266 insulators with bismuth, it took 0.45 eV off the gap in the median, and up to 1.7.", "HSE06 with spin–orbit coupling isn't set up here for magnets.", "The remaining notes are on the crystal's structure and ground state.", "The ground state's two gaps alone don't show whether spin–orbit coupling has inverted the bands.", "r²SCAN+rVV10 can choose the wrong magnetic order, or give one to a crystal that really has none."], "values": {"band_gap_eV": 1.11, "gap_type": "direct", "valence_top_at": "Γ", "conduction_bottom_at": "Γ", "least_direct_gap_eV": 1.11, "band_gap_with_spin_orbit_eV": null}, "structure": {"origin_choice": 2, "cell": {"a": 4.504, "c": 7.603}, "sites": [["Na", "2c", 0.25, 0.25, 0.3432], ["Mn", "2a", 0.75, 0.25, 0], ["Bi", "2c", 0.25, 0.25, 0.7712]], "relaxed_in": "r²SCAN+rVV10", "starting_structure": "a calculated one from the Materials Project"}, "ground_state": {"method": "r²SCAN+rVV10", "program": "dft", "energy_above_hull_meV_per_atom": 0, "band_gap_eV": 0.75, "band_gap_with_spin_orbit_eV": 0.47, "magnetic_order": "antiferromagnetic"}, "run_times": {"this_property": ["HSE06 single point with band energies (6 atoms, 75 k-points, bands at 5 k-points, spin-polarised): 23 s on 16 vCPUs (AMD EPYC).", "HSE06 single point (6 atoms, 75 k-points, spin-polarised): 17 s on 16 vCPUs (AMD EPYC).", "Together these used 11 vCPU-minutes."]}}